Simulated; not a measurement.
{"molecule": "HfCp2Me", "what": "The cross section and rate for the ionisation of bis(cyclopentadienyl)(methyl)hafnium by electrons, with its polarisability, in the gas", "formula": "C11H13Hf", "ligands": {"Cp": "cyclopentadienyl", "Me": "methyl"}, "about": "Each species is calculated as one molecule in vacuum, in its lowest form found. Molecules are chosen to fill series, and some have never been made.", "series": ["The ions of MCp2Me, in the gas", "The ions of HfMeX2, in the gas", "The ions of HfCp2X, in the gas", "The ions of HfCpₙMe, in the gas", "The ions of HfCp₃₋ₙMeₙ, in the gas", "The ions of HfCp2Meₙ, in the gas"], "method": {"structure": "The lowest form found of the neutral, a doublet, from starts that the learned potential OrbMol-v2 proposed. It was relaxed in ωB97X-D3(BJ), in PySCF.", "cross_section": "The binary-encounter-Bethe (BEB) model of Kim and Rudd (Phys. Rev. A 50, 3954), a formula with no fitted constant, on the binding and kinetic energies of Hartree–Fock orbitals from PySCF 2.15.1. Those are in def2-TZVP. The level with the largest share (99%) of the orbital that ωB97X-D3(BJ)'s ion lacks is moved to ωB97M-V's vertical ionisation energy, as is any that lies above that, and the others keep Hartree–Fock's energies, which are often too deep. The rates depend strongly on those levels, so they're rougher than the peak. It's the total over all the ions that a collision gives, but leaves out excitation followed by autoionisation. Orbitals of like energies are listed together. Atoms beyond Ne have that basis uncontracted, and SBKJC core potentials, after Huo and Kim (Chem. Phys. Lett. 319, 576). Ionisation from those cores is left out.", "on_G₀W₀'s_levels": "The same sum, on ωB97X-D3(BJ)'s orbitals in that basis, with their binding energies from PySCF's G₀W₀ (density-fitted, by analytic continuation), and with no level moved. Each estimates a band of the photoelectron spectrum, without spin–orbit coupling, though beyond about 20 eV a real band often breaks up into satellites. Levels that DFT puts deeper than 40 eV only keep DFT's energies, and are marked so. A level's make-up is Löwdin's, in the free atoms' orbitals. Each spin has levels of its own, which only roughly stand for the ion's multiplets.", "dipole_and_polarisability": "ωB97M-V without its VV10 term, in PySCF, with all electrons in x2c-TZVPPall and diffuse functions. The polarisability is the electronic part alone, from the dipole in small static fields."}, "checks_against_measurements": ["On 1 measured peak cross section of a transition metal's compound, BEB on Hartree–Fock's levels is off by 0.30 Å² (2.0%), but that is too few to judge. BEB on G₀W₀'s levels is off by 9.7%.", "The rates, and the cross sections away from the peak, aren't checked.", "On 23 measured first photoelectron bands of transition metals' compounds (mostly closed shells), G₀W₀ is off by a mean of 0.25 eV (2.6%) and at most 0.7 eV, which passes the limit of 5% that was set beforehand. Their deeper levels aren't checked.", "On 16 measured polarisabilities (of hydrides, halides, three metallocenes and OsO4), ωB97M-V is off by a mean of 0.31 Å³ (3.6%), which passes the limit of 6% that was set beforehand, as do its trends. It had no case like this one, so this counts as unchecked."], "vertical_ionisation_energy_eV": {"ωB97M-V": 5.59, "PBE0-D3(BJ)": 5.63, "r²SCAN-D4": 5.74, "B2GP-PLYP-D3(BJ)": 5.58}, "Hartree–Fock_orbitals_[binding_eV,kinetic_eV,electrons]": [[6.3, 27.6, 1, "moved to the ionisation energy"], [8.9, 30.6, 2], [9.1, 28.5, 2], [9.4, 29.1, 4], [9.8, 29.5, 2], [13.5, 25.1, 4], [14.1, 27.7, 2], [14.5, 36.4, 8], [15.2, 33.7, 8], [15.5, 25.1, 2], [19.4, 25.9, 4], [20.3, 35.6, 8], [23.6, 32.3, 2], [26.3, 41.2, 8], [32.0, 38.7, 4], [42.8, 43.4, 2], [43.8, 42.4, 4], [79.9, 33.0, 2], [305.6, 435.9, 22]], "BEB_cross_section_Å²": {"8 eV": 0.694, "10 eV": 1.73, "12 eV": 3.77, "15 eV": 6.73, "20 eV": 12.8, "30 eV": 21.5, "50 eV": 28.5, "70 eV": 29.7, "100 eV": 28.6, "200 eV": 22.4, "500 eV": 13.0, "1000 eV": 7.89}, "its_peak": {"eV": 70, "Å²": 29.7}, "BEB_rate_coefficient_for_Maxwellian_electrons_m³_per_s": {"kT = 2 eV": {"value": 2.5e-15, "with_the_methods'_highest_and_lowest_ionisation_energies": [2.3e-15, 2.5e-15]}, "kT = 3 eV": {"value": 1.2e-14, "with_the_methods'_highest_and_lowest_ionisation_energies": [1.1e-14, 1.2e-14]}, "kT = 5 eV": {"value": 5.5e-14, "with_the_methods'_highest_and_lowest_ionisation_energies": [5.4e-14, 5.5e-14]}, "kT = 10 eV": {"value": 2.3e-13, "with_the_methods'_highest_and_lowest_ionisation_energies": [2.3e-13, 2.3e-13]}}, "on_G₀W₀'s_levels": {"G₀W₀_levels_[binding_eV,kinetic_eV,electrons,make-up]": [[5.5, 28.1, 1, "73% Hf 5d"], [8.7, 31.5, 4, "82% C 2p"], [8.9, 30.2, 2, "94% C 2p"], [9.3, 30.8, 3, "80% C 2p"], [9.4, 30.5, 1, "81% C 2p"], [12.6, 25.7, 4, "58% C 2p, 36% H 1s"], [12.9, 31.2, 2, "85% C 2p"], [13.1, 36.6, 8, "79% C 2p"], [13.8, 25.0, 2, "86% C 2p"], [13.8, 34.5, 8, "71% C 2p, 26% H 1s"], [17.5, 26.4, 4, "56% C 2p, 30% H 1s"], [18.0, 36.4, 8, "49% C 2p, 25% C 2s"], [20.5, 33.0, 2, "50% C 2s, 41% H 1s"], [22.5, 42.0, 8, "54% C 2s, 29% C 2p"], [26.9, 39.3, 4, "62% C 2s, 23% C 2p"], [38.8, 42.9, 4, "96% Hf 5p"], [39.1, 42.9, 1, "98% Hf 5p"], [40.1, 42.2, 1, "95% Hf 5p", "DFT's"], [71.9, 33.5, 2, "96% Hf 5s", "DFT's"], [279.6, 435.4, 22, "99% C 1s", "DFT's"]], "BEB_cross_section_Å²": {"8 eV": 0.745, "10 eV": 2.12, "12 eV": 4.26, "15 eV": 8.29, "20 eV": 15.4, "30 eV": 25.3, "50 eV": 32.7, "70 eV": 33.8, "100 eV": 32.3, "200 eV": 25.1, "500 eV": 14.5, "1000 eV": 8.72}, "its_peak": {"eV": 68, "Å²": 33.8}, "BEB_rate_coefficient_for_Maxwellian_electrons_m³_per_s": {"kT = 2 eV": 2.9e-15, "kT = 3 eV": 1.4e-14, "kT = 5 eV": 6.5e-14, "kT = 10 eV": 2.7e-13}, "agreement": "Its first level, at 5.49 eV, is 2% below ωB97M-V's vertical ionisation energy without its spin–orbit shift. Its peak is 14% above that on Hartree–Fock's levels, and its rate at kT = 3 eV is 18% above theirs."}, "in_ωB97M-V": {"dipole_moment_D": 1.65, "mean_polarisability_Å³": 23.1}, "atoms_in_ωB97X-D3(BJ)_Å": "Hf 0.000 0.000 0.000; C 1.885 1.636 -0.119; C 1.778 1.187 1.223; C 0.532 1.642 1.748; C -0.112 2.388 0.722; C 0.715 2.374 -0.428; H 2.717 1.443 -0.796; H 2.513 0.583 1.753; H 0.173 1.508 2.768; H -1.085 2.873 0.805; H 0.490 2.842 -1.387; C -1.475 -0.162 -1.978; C -2.186 0.562 -0.979; C -2.453 -0.316 0.109; C -1.928 -1.591 -0.237; C -1.334 -1.498 -1.513; H -1.151 0.220 -2.946; H -2.478 1.610 -1.040; H -3.006 -0.072 1.015; H -1.944 -2.480 0.395; H -0.818 -2.304 -2.035; C 1.323 -1.794 0.414; H 1.312 -1.935 1.515; H 1.014 -2.755 -0.029; H 2.381 -1.626 0.143", "run_times": ["ωB97X-D3(BJ) relaxations of a neutral species, with its vibrations, and its single points in four functionals and with spin–orbit coupling, and its ions at that structure, its Hartree–Fock orbitals and its dipole in small fields, in PySCF (25 atoms): 2,236 s on 16 vCPUs (AMD EPYC).", "ωB97X-D3(BJ) single points of a neutral and its cation, with the neutral's Hartree–Fock orbitals and G0W0 levels, in PySCF (25 atoms): 681 s on 16 vCPUs (Intel Xeon)."]}